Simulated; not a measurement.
{"step": "MoCp2Cl2* + Al(CH3)3* → MoCp2Cl* + Al(CH3)3Cl*", "abbreviations": {"Cp": "cyclopentadienyl, C5H5"}, "face": "Mo(110)", "about": "Part of a network of reactions for the thermal atomic layer deposition of Mo on itself. The slab was cut from the crystal at rev-vdW-DF2's lattice (a = 3.149 Å), and is 6.7 Å thick, with its lowest 50% of atoms held. In rev-vdW-DF2's tests of this slab with Cl, CO and an adatom, a finer k-mesh than the energies' moved an energy of adsorption by up to 0.03 eV (1.5%), a wider cell (where the site was the same) by 0.02 eV (0.8%), and more held layers by 0.02 eV (0.9%), where the percentages are of those energies' mean size. ", "method": "Plane-wave PAW DFT in our DFT code. rev-vdW-DF2 made the structures and vibrations, from starts that learned potentials proposed, and r²SCAN+rVV10, optB88-vdW and RPBE are single points on those structures. optB88-vdW is close kin to rev-vdW-DF2, so their agreement shows little, and RPBE has no dispersion, so it binds large fragments too weakly. A star marks what is adsorbed. Each fragment is alone in its cell on a clean face, where a film that grows is crowded and rough. Energies are electronic, with no zero-point energy unless they say so. The slab is Mo100, with its lowest 50 atoms held, in a cell of 1.75 nm² by 27.5 Å, with a dipole correction. Its k-mesh is 2×2 shifted for structures and 3×3 for energies, which are extrapolated from a Gaussian smearing of 0.2 eV. Each energy had a search for lower electronic states. rev-vdW-DF2's also tested for a magnet, and the other methods have spin only where it found one. Wavenumbers are with the slab held still, so by the reduced mass the stretch of a bond to one of its atoms is too low, by up to about half where that atom is much the lighter. Reactants and products are each at their lowest found, and apart, from runs that aren't among those timed here. For a metal complex that any cycle doses, a whole silane, H2, O2, O3 and N2O, that is only among the forms in which it lands from the gas. Atoms count as bonded within 1.22 times the sum of their covalent radii plus 0.1 Å, and hollows of different stacking aren't told apart.", "search": "The learned potential PET-MAD began 36 scans and 80 guesses with the bonds half made, and refined the lowest. Another learned potential climbed from 32 copies of the lowest tops. A second search began from a low pose of MoCp2Cl2* that DFT had relaxed. DFT tried 2 of the lowest paths, and a lower one may exist. Moves between sites and conformers are taken to be faster than the step. One calculator jumped between all these structures, which is the likely cause of any warning on its trajectory's energy.", "known_errors": ["Against 15 barriers of small molecules on Ru, Rh, Ir and NiAl, derived from measurements (three are those of functionals that match molecular beams, one of them RPBE), the mean absolute error was 0.41 eV (46% of the mean size) in rev-vdW-DF2, 0.50 (55%) in r²SCAN+rVV10, 0.35 (39%) in optB88-vdW and 0.16 (18%) in RPBE. On average rev-vdW-DF2 put the 7 from the gas 0.56 eV (77%) too low, the 5 splittings on the surface 0.29 eV (31%) too low and the 3 recombinations 0.28 eV (22%) too high. In rev-vdW-DF2, 29 differences between them of over 0.2 eV (0.87 on average) were 58% off, and 86% had the right sign. So rev-vdW-DF2 missed our pass mark (0.2 eV and 25%, with differences under 50% off and 85% right in sign). RPBE met it. Trends between faces are barely tested. No measured case had a halogen, a precursor or a large ligand, or was on Mo or a silicide.", "In all 26 whole reactions that were checked against tabulated enthalpies (of metal halides, carbonyls and RuO₄), all four methods put the way from the gaseous precursor to the film too far uphill, by a mean 1.6 to 1.9 eV a molecule (47% to 57% of the mean size). Their spread doesn't show this error, and how it's shared among the steps is unknown.", "A random 162 steps were searched again on PET-MAD alone, about three times as hard and from another seed. In rev-vdW-DF2 its top was over 0.1 eV lower (about 14% of a typical barrier) in 24, and that much higher in 11. Only 10 of the lower ones were converged saddles that lead to the products, and those were at most 0.5 eV lower.", "As a test of the program alone, VASP made r²SCAN+rVV10 single points on the same structures for 1099 steps of smaller fragments without spin. Its barriers differed from our DFT code's by a mean 0.004 eV (0.6% of their mean size), and by at most 0.03."], "outcome": "On the lowest proposed path DFT couldn't converge this step's saddle, so the barrier is only an estimate, which may be too high or too low. The top is no stationary point: DFT relaxed it with its reacting coordinates held where PET-MAD's path was highest, and with springs on any other bond within the adsorbate that was about to part. ", "reaction_energy_eV": {"rev-vdW-DF2": -2.09, "r²SCAN+rVV10": -2.1, "optB88-vdW": -2.07, "RPBE": -1.85, "range": "0.25 eV, 12% of their mean size (0.03 eV without RPBE)", "signs": "agree"}, "in_rev-vdW-DF2": {"apart": {"MoCp2Cl2*": "Mo to 1 Mo; C to 2 Mo (×2); C to 1 Mo (×3); H to 1 Mo; Cl to 2 Mo; Cl to 1 Mo", "Al(CH3)3*": "Al to 3 Mo; C to 1 Mo (×3)", "Al(CH3)3Cl*": "C to 1 Mo; Cl to 3 Mo", "MoCp2Cl*": "Mo to 4 Mo; C to 2 Mo (×6); C to 1 Mo (×4); Cl to 3 Mo"}, "at_the_top": {"bonds_to_the_slab_Å": {"Mo1–Mo(s)": [3.4], "C12–Mo(s)": [2.36, 2.44, 2.64], "C14–Mo(s)": [2.23], "H15–Mo(s)": [2.02], "C16–Mo(s)": [2.45], "C18–Mo(s)": [2.19], "C20–Mo(s)": [2.27, 2.41], "Cl22–Mo(s)": [2.54, 2.65], "Cl23–Mo(s)": [2.46, 2.66], "Al24–Mo(s)": [2.64, 2.81, 2.98, 3.2], "C25–Mo(s)": [2.32, 2.55], "H27–Mo(s)": [2.04], "C33–Mo(s)": [2.65]}, "own_bonds_Å": {"Mo1–C2": 2.23, "Mo1–C4": 2.34, "C2–C4": 1.44, "Mo1–C6": 2.35, "C4–C6": 1.41, "Mo1–C8": 2.23, "C6–C8": 1.43, "Mo1–C10": 2.17, "C2–C10": 1.45, "C8–C10": 1.45, "Mo1–C12": 2.26, "Mo1–H13": 1.78, "C12–H13": 1.26, "Mo1–C14": 2.18, "C12–C14": 1.52, "C14–H15": 1.16, "C14–C16": 1.46, "C16–C18": 1.47, "C12–C20": 1.55, "C18–C20": 1.48, "Mo1–Cl22": 2.52, "Al24–C25": 2.42, "C25–H27": 1.16, "Al24–C29": 1.99, "Al24–C33": 2.05}, "bader_charge_e": -2.16, "bader_charges_e": {"Mo1": 1.16, "C2": -0.14, "C4": -0.12, "C6": -0.11, "C8": -0.14, "C10": -0.14, "C12": -0.49, "C14": -0.33, "C16": -0.2, "C18": -0.2, "C20": -0.31, "Cl22": -0.65, "Cl23": -0.64, "Al24": 1.79, "C25": -0.56, "C29": -0.68, "C33": -0.7}, "work_function_eV": {"clean": 4.84, "with_it": 3.83}, "d_band_centre_of_the_bonded_atoms_when_clean_eV": -0.2, "largest_move_of_a_slab_atom_Å": 0.19, "wavenumbers_cm-1": "35i 27 42 57 62 82 87 98 102 109 115 123 130 148 152 167 175 184 188 214 219 226 236 245 249 261 268 277 336 366 374 381 384 478 492 555 562 576 577 581 594 607 621 657 659 681 690 704 721 764 778 784 787 795 801 813 816 848 865 880 893 916 958 976 984 999 1025 1034 1049 1091 1142 1162 1172 1215 1238 1247 1264 1267 1300 1315 1327 1328 1345 1389 1394 1397 1402 1412 1432 1804 2315 2375 2635 2859 2911 2922 2925 2983 2987 2993 2999 3003 3068 3123 3128 3139 3144 3151", "structure_Å": "Mo1 0.00 0.00 3.37; C2 -0.81 -0.72 5.32; H3 -1.52 -1.54 5.44; C4 0.62 -0.82 5.47; H5 1.18 -1.74 5.59; C6 1.18 0.47 5.34; H7 2.24 0.70 5.35; C8 0.12 1.41 5.10; H9 0.24 2.48 4.98; C10 -1.13 0.67 5.10; H11 -2.12 1.10 5.02; C12 -1.66 0.21 1.85; H13 -1.54 -0.66 2.76; C14 -1.03 1.54 2.21; H15 -0.02 1.87 1.74; C16 -2.06 2.57 2.21; H17 -1.90 3.56 2.65; C18 -3.38 1.92 2.29; H19 -4.14 2.24 3.00; C20 -3.17 0.48 1.99; H21 -3.78 -0.23 2.56; Cl22 2.16 0.59 2.22; Cl23 -0.43 -3.00 2.17; Al24 -2.97 -4.71 2.20; C25 -4.97 -6.06 2.07; H26 -4.70 -7.05 2.49; H27 -6.12 -6.16 2.04; H28 -4.94 -5.34 2.92; C29 -3.52 -3.56 3.73; H30 -3.53 -4.11 4.68; H31 -2.81 -2.72 3.83; H32 -4.52 -3.13 3.57; C33 -1.52 -6.05 2.75; H34 -2.06 -6.91 3.18; H35 -0.98 -5.52 3.55; H36 -0.68 -6.53 2.16; Mo(s) -0.27 -0.68 0.05; Mo(s) -2.91 -0.61 0.02; Mo(s) -1.08 2.03 0.03; Mo(s) -3.91 1.88 0.17; Mo(s) 2.57 -0.68 0.07; Mo(s) 1.66 1.92 -0.01; Mo(s) -1.99 -3.22 0.03; Mo(s) 0.77 -3.31 0.05; Mo(s) -3.90 -5.88 0.02; Mo(s) -4.71 -3.20 -0.02; Mo(s) -1.15 -5.87 0.14; Mo(s) -6.55 -5.76 0.09"}}, "notes": ["MoCp2Cl2* is taken as it lands from the gas, with no full bond from its Mo to the slab. A form with one may be much lower, and may be the one in which it lands on another face.", "Whatever has over nine atoms other than H is in a wider cell than the rest. Each energy is taken against its own cell's clean slab.", "Another path has a saddle in rev-vdW-DF2, at +0.54 eV from this top."], "doubts": ["Some of these results are doubtful; see the notes after them."], "notes_on_the_results": {"doubts": ["Al(CH3)3Cl* has a pose 1.23 eV lower in rev-vdW-DF2 that counts as broken, though its Al–C distance is only 2.76 Å, so its energy depends on where a bond is taken to end.", "MoCp2Cl* has a ring that lies on the slab, and holds its Mo by only one carbon, so it's well on the way to splitting."]}, "run_times": ["a search for a fragment's poses with the learned potential PET-MAD (123 atoms): 696 s on 16 vCPUs (AMD EPYC).", "a search for a step's saddles with the learned potential PET-MAD, 3 runs (136 atoms): 4,076 to 4,686 s each on 16 vCPUs (AMD EPYC, Intel Xeon).", "rev-vdW-DF2 search for a saddle and its ends in our DFT code, with the learned potential PET-MAD choosing the steps, 2 runs (136 atoms): 2,602 to 4,264 s each on 16 vCPUs (Intel Xeon).", "rev-vdW-DF2 relaxation of a slab in our DFT code (100 atoms): 112 s on 16 vCPUs (AMD EPYC).", "rev-vdW-DF2 single point on a slab in our DFT code, with a search for lower electronic states, 2 runs (100 atoms): 46 to 698 s each on 16 vCPUs (AMD EPYC).", "r²SCAN+rVV10 single point on a slab in our DFT code, with a search for lower electronic states, 2 runs (100 to 136 atoms): 323 to 342 s each on 16 vCPUs (AMD EPYC).", "optB88-vdW single point on a slab in our DFT code, with a search for lower electronic states, 2 runs (100 to 136 atoms): 82 to 145 s each on 16 vCPUs (AMD EPYC).", "RPBE single point on a slab in our DFT code, with a search for lower electronic states, 2 runs (100 to 136 atoms): 78 to 198 s each on 16 vCPUs (AMD EPYC, Intel Xeon).", "searches for saddles and their ends with a learned potential, and not DFT (136 atoms): 37 s on one shared H100.", "a run of our DFT code that needed more memory (136 atoms): 609 s on 16 vCPUs (Intel Xeon).", "rev-vdW-DF2 single point on a slab in our DFT code, with a search for lower electronic states (136 atoms): 417 s on 32 vCPUs (AMD EPYC).", "rev-vdW-DF2 force constants of an adsorbate by finite differences in our DFT code, 6 runs (136 atoms): 1,569 to 4,817 s each on 16 vCPUs (AMD EPYC, Intel Xeon)."]}